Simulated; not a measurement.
{"material": "TiRe on AlN(000-1)", "family": "contacts to nitride semiconductors", "design": {"semiconductor": "AlN", "face": "(000-1)", "contact": "TiRe"}, "name": "TiRe on AlN(000-1)", "semiconductor": "AlN", "semiconductor_face": "(000-1)", "contact": "TiRe", "contact_structure": "relaxed from COD 1523516", "contact_space_group": "Pm-3m", "spin": "none, so any magnetic order is left out", "terminating_element": null, "segregated_element": null, "method": "Periodic cells of alternating semiconductor and contact, each with two interfaces and its own orientation of the contact, which takes the strain. The learned potential PET-MAD chose each cell's endings and arrangement. Our DFT code then relaxed all but the semiconductor's middle in r²SCAN (PAW, 480 eV). A barrier joins r²SCAN's Fermi level to the bulk's HSE06 band edges through the electrostatic potential in that middle, with spin–orbit coupling in the valence edge. It is the named face's, and the interface energy is the mean of that face's and the opposite one's. The interface energy is against the bulk semiconductor and the strained contact, whose strain energy is the learned potential's, at the chemical potentials given, which are in the middle of any range that is left free, and against the pure element for any added atoms. That with no reservoir has each cell at the potentials that favour it least, of those that the two crystals allow. A relaxation has settled once its forces are under 0.12 eV/Å and the next step promises under 0.03 eV, or once they are under 0.35 eV/Å and two steps have gained under 0.03 eV.", "check_against_measurements": {"summary": "This method failed its comparison with measurements on such contacts. Against published electron barriers of 13 contacts on GaN and AlN, it was 1.16 eV off (root mean square), though studies of n-type and p-type layers differ by more than that among themselves. Within one study, the difference between two contacts was 1.00 eV off, which is worse than the 0.42 eV of predicting none. AlGaN₂, BN, most compounds and interface energies are unchecked. That comparison came before the search was made to favour stoichiometric faces, and a rerun of most of its cases was still worse than predicting none. The calculated gaps of GaN and AlN are 3.15 and 5.61 eV, against a measured 3.43 (Liu et al., MRS Proceedings) and 6.02 (Physical Review B 82, 075208, 2010). So these values are this method's, and aren't known to be a real contact's.", "properties": {}}, "notes": ["with one cell, the barrier is that of the arrangement found, and another search could give a different one", "on this polar face the barrier is rough, as the potential's slope in the semiconductor's middle is followed in a straight line to the face", "every interface is clean and at 0 K; the search lets the outer 3 to 4 Å of each crystal mix, which for a reactive metal can take up most or all of the contact, as that may be only 11 Å thick", "the search is short and can miss the lowest arrangement, and the barriers have no image lowering or band bending", "the k-mesh is shifted to leave out the zone's centre, so states at a band's very edge aren't sampled; a negative barrier means that the Fermi level lies in the band, and its size is rough", "VASP supplied the band edges' small steps from the k-mesh to the true extrema, and the spin–orbit shift", "in choosing the cells, any more or less N than a stoichiometric face has was priced at whichever end of the semiconductor's range of chemical potentials favours it least", "the search could add or remove outer atoms, so the element that meets the contact needn't be the one that usually ends this face"], "electron_barrier_eV": 2.32, "hole_barrier_eV": 3.29, "hse06_band_gap_eV": 5.61, "interface_energy_J_per_m2": 2.77, "interface_energy_with_no_reservoir_J_per_m2": 2.96, "values_are": "means over the cells", "cells_without_a_result": 0, "barrier_standard_error_eV": 0.27, "barrier_standard_error_is": "from the 0.27 eV by which such a contact's cells usually scatter", "chemical_potentials_against_the_elements_eV": {"Al": -1.63, "N": -1.63, "Ti": -0.44, "Re": -0.44}, "cells": [{"contact_face": "(111)", "contact_strains_percent": [6.2, 6.2], "area_angstrom2": 75.2, "formula": "Al81N81Re28Ti32", "electron_barrier_eV": 2.32, "hole_barrier_eV": 3.29, "interface_energy_J_per_m2": 2.77, "rough_electron_barrier_at_the_opposite_face_eV": 2.06, "k_mesh": [4, 4, 1], "largest_force_eV_per_angstrom": 0.111, "relaxation_settled": true, "thickest_mixed_layer_angstrom": 0.0, "contact_atoms": 60, "contact_atoms_over_3.6_angstrom_from_the_semiconductors": 39, "structure_from_the_learned_potential": {"lattice_angstrom": [[9.318, 0.0, 0.0], [4.659, 8.069, 0.0], [-1.532, 0.896, 35.733]], "species": ["Re", "Re", "Re", "Re", "Ti", "Ti", "Ti", "Ti", "Re", "Re", "Re", "Re", "Ti", "Ti", "Ti", "Ti", "Al", "Al", "Al", "Al", "Al", "Al", "Al", "Al", "N", "N", "N", "N", "N", "N", "N", "N", "N", "Al", "Al", "Al", "Al", "Al", "Al", "Al", "Al", "Al", "Al", "N", "N", "N", "N", "N", "N", "N", "N", "N", "Al", "Al", "Al", "Al", "Al", "Al", "Al", "Al", "Al", "N", "N", "N", "N", "N", "N", "N", "N", "N", "Al", "Al", "Al", "Al", "Al", "Al", "Al", "Al", "Al", "N", "N", "N", "N", "N", "N", "N", "N", "N", "Al", "Al", "Al", "Al", "Al", "Al", "Al", "Al", "Al", "N", "N", "N", "N", "N", "N", "N", "N", "N", "Al", "Al", "Al", "Al", "Al", "Al", "Al", "Al", "Al", "N", "N", "N", "N", "N", "N", "N", "N", "N", "Al", "Al", "Al", "Al", "Al", "Al", "Al", "Al", "Al", "N", "N", "N", "N", "N", "N", "N", "N", "N", "Al", "Al", "Al", "Al", "Al", "Al", "Al", "Al", "Al", "N", "N", "N", "N", "N", "N", "N", "N", "N", "Al", "Al", "Al", "Al", "Al", "Al", "Al", "Al", "Al", "N", "N", "N", "N", "N", "N", "N", "N", "N", "Ti", "Ti", "Ti", "Ti", "Re", "Re", "Re", "Re", "Ti", "Ti", "Ti", "Ti", "Re", "Re", "Re", "Re", "Ti", "Ti", "Ti", "Ti", "Re", "Re", "Re", "Re", "Ti", "Ti", "Ti", "Ti", "Re", "Re", "Re", "Re", "Ti", "Ti", "Ti", "Ti", "Re", "Re", "Re", "Re", "Ti", "Ti", "Ti", "Ti"], "cartesian_positions_angstrom": [[5.414, 1.338, -14.655], [7.738, 5.364, -14.653], [10.061, 1.34, -14.653], [12.4, 5.37, -14.512], [7.738, 8.065, -13.753], [10.083, 4.034, -13.695], [12.401, 8.052, -13.692], [5.407, 4.032, -13.69], [7.738, 2.685, -13.016], [10.057, 6.727, -12.853], [3.082, 2.663, -12.846], [5.428, 6.731, -12.844], [5.316, 1.279, -12.294], [7.751, 5.483, -12.295], [0.842, 1.295, -12.295], [12.403, 5.374, -12.125], [7.76, 8.071, -10.649], [7.763, 2.69, -10.39], [10.941, 7.919, -10.308], [9.482, 5.399, -10.305], [4.563, 2.824, -10.305], [1.657, 2.818, -10.302], [4.595, 7.912, -10.297], [6.046, 5.399, -10.295], [4.703, 0.92, -9.86], [7.764, 6.227, -9.856], [1.511, 0.918, -9.849], [9.351, 3.603, -9.683], [7.767, 0.862, -9.679], [6.182, 3.604, -9.677], [10.877, 6.274, -9.449], [3.109, 3.587, -9.441], [4.659, 6.274, -9.434], [3.109, 5.377, -9.219], [4.668, 0.901, -7.88], [7.765, 6.265, -7.877], [1.542, 0.902, -7.875], [9.308, 3.579, -7.776], [7.765, 0.91, -7.773], [6.223, 3.58, -7.772], [10.763, 6.34, -7.556], [3.107, 3.459, -7.55], [4.769, 6.34, -7.546], [7.765, 8.069, -7.286], [12.424, 5.379, -7.222], [7.766, 2.69, -7.186], [6.197, 0.055, -7.155], [9.264, 5.365, -7.155], [4.701, 2.647, -7.152], [10.831, 2.649, -7.152], [6.269, 5.364, -7.15], [9.332, 0.055, -7.15], [0.008, 0.036, -5.247], [10.844, 2.666, -5.249], [12.424, 5.379, -5.239], [7.766, 8.069, -5.319], [4.687, 2.665, -5.248], [6.247, 5.368, -5.248], [10.864, 8.104, -5.25], [7.766, 2.69, -5.277], [9.285, 5.369, -5.25], [7.764, 0.904, -4.679], [9.312, 3.583, -4.679], [10.866, 6.278, -4.726], [1.568, 0.888, -4.68], [3.106, 3.58, -4.726], [4.664, 6.278, -4.726], [4.645, 0.888, -4.68], [6.219, 3.581, -4.679], [7.765, 6.292, -4.68], [7.765, 0.897, -2.781], [9.318, 3.586, -2.781], [10.871, 6.276, -2.781], [1.553, 0.897, -2.781], [3.106, 3.586, -2.781], [4.659, 6.276, -2.781], [4.659, 0.897, -2.781], [6.212, 3.586, -2.781], [7.765, 6.276, -2.781], [0.0, 0.0, -2.193], [10.871, 2.69, -2.193], [12.424, 5.38, -2.193], [7.765, 8.069, -2.193], [4.659, 2.69, -2.193], [6.212, 5.38, -2.193], [10.871, 8.069, -2.193], [7.765, 2.69, -2.193], [9.318, 5.38, -2.193], [0.0, 0.0, -0.294], [10.871, 2.69, -0.294], [12.424, 5.38, -0.294], [7.765, 8.069, -0.294], [4.659, 2.69, -0.294], [6.212, 5.38, -0.294], [10.871, 8.069, -0.294], [7.765, 2.69, -0.294], [9.318, 5.38, -0.294], [7.765, 0.897, 0.294], [9.318, 3.586, 0.294], [10.871, 6.276, 0.294], [1.553, 0.897, 0.294], [3.106, 3.586, 0.294], [4.659, 6.276, 0.294], [4.659, 0.897, 0.294], [6.212, 3.586, 0.294], [7.765, 6.276, 0.294], [7.765, 0.897, 2.193], [9.318, 3.586, 2.193], [10.871, 6.276, 2.193], [1.553, 0.897, 2.193], [3.106, 3.586, 2.193], [4.659, 6.276, 2.193], [4.659, 0.897, 2.193], [6.212, 3.586, 2.193], [7.765, 6.276, 2.193], [0.0, 0.0, 2.781], [10.871, 2.69, 2.781], [12.424, 5.38, 2.781], [7.765, 8.069, 2.781], [4.659, 2.69, 2.781], [6.212, 5.38, 2.781], [10.871, 8.069, 2.781], [7.765, 2.69, 2.781], [9.318, 5.38, 2.781], [0.009, 0.005, 4.676], [10.872, 2.681, 4.676], [12.43, 5.376, 4.669], [7.758, 8.074, 4.676], [4.666, 2.694, 4.67], [6.213, 5.373, 4.67], [10.872, 8.076, 4.669], [7.76, 2.694, 4.67], [9.313, 5.376, 4.669], [7.77, 0.907, 5.275], [9.312, 3.576, 5.275], [10.871, 6.276, 5.244], [1.553, 0.896, 5.318], [3.112, 3.576, 5.275], [4.671, 6.276, 5.275], [4.654, 0.907, 5.275], [6.212, 3.586, 5.333], [7.753, 6.275, 5.275], [10.87, 6.276, 7.107], [4.649, 0.914, 7.152], [3.115, 3.57, 7.151], [7.774, 0.914, 7.152], [4.678, 6.277, 7.152], [9.308, 3.57, 7.152], [7.746, 6.277, 7.152], [1.553, 0.897, 7.23], [6.212, 3.587, 7.243], [6.212, 0.018, 7.686], [3.122, 5.37, 7.686], [9.302, 5.37, 7.686], [10.871, 2.723, 7.79], [7.794, 8.053, 7.791], [13.948, 8.053, 7.791], [6.212, 5.392, 7.876], [4.648, 2.684, 7.875], [7.776, 2.684, 7.876], [12.347, 5.424, 9.515], [10.872, 7.98, 9.516], [9.397, 5.425, 9.516], [10.872, 2.745, 9.674], [7.814, 8.041, 9.675], [13.929, 8.041, 9.675], [4.628, 2.672, 9.782], [6.213, 5.416, 9.783], [7.799, 2.672, 9.784], [1.554, 0.896, 10.035], [10.872, 6.276, 10.069], [7.85, 6.251, 10.363], [3.085, 3.67, 10.365], [4.722, 0.836, 10.366], [4.575, 6.251, 10.366], [9.34, 3.67, 10.367], [7.703, 0.836, 10.368], [6.213, 3.585, 10.393], [8.378, 4.838, 11.843], [6.211, 1.085, 11.844], [4.045, 4.835, 11.845], [1.552, 0.896, 11.973], [10.87, 3.592, 12.427], [13.201, 7.62, 12.432], [8.537, 7.621, 12.434], [6.212, 3.588, 12.596], [10.87, 6.274, 13.343], [8.552, 2.232, 13.495], [6.21, 6.291, 13.496], [3.868, 2.231, 13.495], [8.552, 4.935, 14.264], [6.213, 0.881, 14.266], [3.871, 4.935, 14.266], [1.551, 0.894, 14.367], [13.186, 7.61, 15.117], [10.869, 3.598, 15.116], [8.553, 7.61, 15.116], [6.21, 3.584, 15.217], [6.209, 6.278, 15.98], [3.874, 2.233, 15.978], [10.868, 6.271, 15.914], [8.545, 2.233, 15.978], [6.209, 0.875, 16.862], [8.552, 4.933, 16.861], [1.55, 0.89, 16.881], [3.866, 4.933, 16.862], [13.184, 7.606, 17.707], [10.867, 3.593, 17.706], [8.55, 7.606, 17.706], [6.208, 3.578, 17.705], [3.876, 2.231, 18.547], [6.207, 6.271, 18.548], [8.54, 2.231, 18.546], [10.868, 6.268, 18.552], [6.208, 0.876, 19.454], [8.547, 4.926, 19.453], [1.549, 0.887, 19.447], [3.87, 4.926, 19.454], [10.867, 3.589, 20.272], [13.187, 7.607, 20.274], [6.208, 3.577, 20.236], [8.546, 7.607, 20.272]]}, "structure_relaxed_in_r2scan": {"lattice_angstrom": [[9.318, 0.0, 0.0], [4.659, 8.069, 0.0], [-1.581, 0.865, 35.708]], "species": ["Re", "Re", "Re", "Re", "Ti", "Ti", "Ti", "Ti", "Re", "Re", "Re", "Re", "Ti", "Ti", "Ti", "Ti", "Al", "Al", "Al", "Al", "Al", "Al", "Al", "Al", "N", "N", "N", "N", "N", "N", "N", "N", "N", "Al", "Al", "Al", "Al", "Al", "Al", "Al", "Al", "Al", "Al", "N", "N", "N", "N", "N", "N", "N", "N", "N", "Al", "Al", "Al", "Al", "Al", "Al", "Al", "Al", "Al", "N", "N", "N", "N", "N", "N", "N", "N", "N", "Al", "Al", "Al", "Al", "Al", "Al", "Al", "Al", "Al", "N", "N", "N", "N", "N", "N", "N", "N", "N", "Al", "Al", "Al", "Al", "Al", "Al", "Al", "Al", "Al", "N", "N", "N", "N", "N", "N", "N", "N", "N", "Al", "Al", "Al", "Al", "Al", "Al", "Al", "Al", "Al", "N", "N", "N", "N", "N", "N", "N", "N", "N", "Al", "Al", "Al", "Al", "Al", "Al", "Al", "Al", "Al", "N", "N", "N", "N", "N", "N", "N", "N", "N", "Al", "Al", "Al", "Al", "Al", "Al", "Al", "Al", "Al", "N", "N", "N", "N", "N", "N", "N", "N", "N", "Al", "Al", "Al", "Al", "Al", "Al", "Al", "Al", "Al", "N", "N", "N", "N", "N", "N", "N", "N", "N", "Ti", "Ti", "Ti", "Ti", "Re", "Re", "Re", "Re", "Ti", "Ti", "Ti", "Ti", "Re", "Re", "Re", "Re", "Ti", "Ti", "Ti", "Ti", "Re", "Re", "Re", "Re", "Ti", "Ti", "Ti", "Ti", "Re", "Re", "Re", "Re", "Ti", "Ti", "Ti", "Ti", "Re", "Re", "Re", "Re", "Ti", "Ti", "Ti", "Ti"], "cartesian_positions_angstrom": [[5.423, 1.349, -14.675], [7.751, 5.378, -14.677], [10.073, 1.352, -14.677], [12.407, 5.379, -14.572], [7.73, 8.065, -13.726], [10.07, 4.034, -13.68], [12.394, 8.045, -13.677], [5.394, 4.038, -13.678], [7.734, 2.687, -12.988], [10.046, 6.739, -12.817], [3.083, 2.655, -12.813], [5.435, 6.736, -12.811], [5.335, 1.295, -12.329], [7.749, 5.46, -12.33], [0.812, 1.314, -12.332], [12.395, 5.372, -12.222], [7.761, 8.071, -10.66], [7.766, 2.691, -10.382], [10.932, 7.922, -10.332], [9.476, 5.4, -10.334], [4.561, 2.818, -10.328], [1.653, 2.814, -10.328], [4.6, 7.919, -10.322], [6.05, 5.401, -10.323], [4.695, 0.918, -9.847], [7.764, 6.234, -9.846], [1.517, 0.917, -9.839], [9.355, 3.606, -9.681], [7.766, 0.856, -9.681], [6.176, 3.607, -9.68], [10.874, 6.275, -9.456], [3.107, 3.589, -9.451], [4.658, 6.275, -9.444], [3.108, 5.38, -9.296], [4.667, 0.901, -7.9], [7.764, 6.266, -7.899], [1.544, 0.901, -7.896], [9.312, 3.583, -7.8], [7.765, 0.903, -7.799], [6.218, 3.583, -7.798], [10.768, 6.335, -7.592], [3.106, 3.468, -7.588], [4.761, 6.335, -7.584], [7.765, 8.069, -7.274], [12.422, 5.379, -7.208], [7.765, 2.69, -7.186], [6.195, 0.05, -7.146], [9.266, 5.369, -7.147], [4.694, 2.65, -7.145], [10.836, 2.65, -7.144], [6.264, 5.368, -7.144], [9.334, 0.051, -7.143], [0.008, 0.032, -5.258], [10.848, 2.667, -5.259], [12.423, 5.38, -5.258], [7.765, 8.069, -5.331], [4.682, 2.667, -5.259], [6.243, 5.37, -5.258], [10.863, 8.1, -5.26], [7.765, 2.69, -5.292], [9.287, 5.371, -5.26], [7.764, 0.904, -4.672], [9.312, 3.583, -4.672], [10.867, 6.278, -4.706], [1.568, 0.888, -4.671], [3.106, 3.582, -4.706], [4.662, 6.278, -4.706], [4.644, 0.888, -4.672], [6.218, 3.583, -4.672], [7.765, 6.293, -4.672], [7.765, 0.897, -2.781], [9.318, 3.586, -2.781], [10.871, 6.276, -2.781], [1.553, 0.897, -2.781], [3.106, 3.586, -2.781], [4.659, 6.276, -2.781], [4.659, 0.897, -2.781], [6.212, 3.586, -2.781], [7.765, 6.276, -2.781], [0.0, 0.0, -2.193], [10.871, 2.69, -2.193], [12.424, 5.38, -2.193], [7.765, 8.069, -2.193], [4.659, 2.69, -2.193], [6.212, 5.38, -2.193], [10.871, 8.069, -2.193], [7.765, 2.69, -2.193], [9.318, 5.38, -2.193], [0.0, 0.0, -0.294], [10.871, 2.69, -0.294], [12.424, 5.38, -0.294], [7.765, 8.069, -0.294], [4.659, 2.69, -0.294], [6.212, 5.38, -0.294], [10.871, 8.069, -0.294], [7.765, 2.69, -0.294], [9.318, 5.38, -0.294], [7.765, 0.897, 0.294], [9.318, 3.586, 0.294], [10.871, 6.276, 0.294], [1.553, 0.897, 0.294], [3.106, 3.586, 0.294], [4.659, 6.276, 0.294], [4.659, 0.897, 0.294], [6.212, 3.586, 0.294], [7.765, 6.276, 0.294], [7.765, 0.897, 2.193], [9.318, 3.586, 2.193], [10.871, 6.276, 2.193], [1.553, 0.897, 2.193], [3.106, 3.586, 2.193], [4.659, 6.276, 2.193], [4.659, 0.897, 2.193], [6.212, 3.586, 2.193], [7.765, 6.276, 2.193], [0.0, 0.0, 2.781], [10.871, 2.69, 2.781], [12.424, 5.38, 2.781], [7.765, 8.069, 2.781], [4.659, 2.69, 2.781], [6.212, 5.38, 2.781], [10.871, 8.069, 2.781], [7.765, 2.69, 2.781], [9.318, 5.38, 2.781], [0.008, 0.005, 4.686], [10.871, 2.681, 4.686], [12.429, 5.377, 4.68], [7.758, 8.074, 4.686], [4.667, 2.695, 4.681], [6.212, 5.371, 4.68], [10.871, 8.075, 4.68], [7.758, 2.694, 4.68], [9.314, 5.377, 4.681], [7.77, 0.906, 5.261], [9.312, 3.578, 5.26], [10.872, 6.277, 5.242], [1.554, 0.897, 5.301], [3.112, 3.578, 5.26], [4.67, 6.276, 5.261], [4.655, 0.906, 5.26], [6.213, 3.587, 5.322], [7.755, 6.276, 5.26], [10.872, 6.277, 7.131], [4.653, 0.915, 7.155], [3.119, 3.572, 7.155], [7.773, 0.916, 7.156], [4.68, 6.274, 7.156], [9.306, 3.57, 7.155], [7.746, 6.274, 7.155], [1.554, 0.897, 7.234], [6.212, 3.587, 7.262], [6.213, 0.02, 7.674], [3.124, 5.37, 7.675], [9.301, 5.37, 7.671], [10.872, 2.724, 7.752], [7.795, 8.053, 7.752], [13.949, 8.053, 7.752], [6.213, 5.398, 7.84], [4.644, 2.68, 7.84], [7.781, 2.681, 7.84], [12.354, 5.421, 9.532], [10.872, 7.988, 9.53], [9.39, 5.421, 9.526], [10.872, 2.738, 9.655], [7.808, 8.046, 9.656], [13.939, 8.047, 9.655], [4.629, 2.672, 9.793], [6.213, 5.415, 9.793], [7.796, 2.673, 9.794], [1.556, 0.898, 9.987], [10.871, 6.276, 10.047], [7.852, 6.267, 10.324], [3.072, 3.666, 10.327], [4.712, 0.827, 10.326], [4.575, 6.27, 10.328], [9.354, 3.666, 10.324], [7.717, 0.826, 10.328], [6.211, 3.586, 10.275], [8.342, 4.815, 11.83], [6.218, 1.14, 11.835], [4.099, 4.812, 11.835], [1.558, 0.898, 11.957], [10.888, 3.572, 12.347], [13.221, 7.63, 12.344], [8.536, 7.64, 12.348], [6.222, 3.59, 12.6], [10.88, 6.277, 13.357], [8.552, 2.242, 13.49], [6.22, 6.282, 13.49], [3.886, 2.241, 13.492], [8.542, 4.929, 14.24], [6.22, 0.896, 14.243], [3.888, 4.934, 14.243], [1.551, 0.893, 14.365], [13.197, 7.616, 15.096], [10.877, 3.602, 15.088], [8.56, 7.614, 15.087], [6.215, 3.586, 15.22], [6.209, 6.279, 15.966], [3.877, 2.235, 15.969], [10.872, 6.274, 15.901], [8.545, 2.233, 15.966], [6.206, 0.875, 16.841], [8.55, 4.933, 16.842], [1.55, 0.892, 16.864], [3.864, 4.933, 16.841], [13.177, 7.604, 17.684], [10.855, 3.583, 17.674], [8.533, 7.604, 17.674], [6.192, 3.571, 17.705], [3.858, 2.224, 18.516], [6.198, 6.266, 18.51], [8.529, 2.229, 18.509], [10.848, 6.26, 18.501], [6.183, 0.859, 19.428], [8.521, 4.916, 19.423], [1.518, 0.874, 19.427], [3.839, 4.919, 19.428], [10.829, 3.579, 20.248], [13.143, 7.584, 20.252], [6.172, 3.559, 20.22], [8.516, 7.584, 20.247]]}}], "notes_on_the_results": {"notes": ["the search could add or remove atoms at the chemical potentials given, as if from a reservoir, and the interface energy includes what that gained; had the two crystals been their only source, with pure elements left over, the same cells would give 2.96 J/m², or less if those elements reacted in turn"]}, "run_times": ["structure search with the learned potential PET-MAD, 2 runs (178 to 222 atoms): 838 to 1,073 s each on 16 vCPUs (AMD EPYC).", "r²SCAN relaxation in our DFT code (222 atoms): 371 s on 16 vCPUs (AMD EPYC).", "r²SCAN single point in our DFT code (222 atoms): 1,423 s on 16 vCPUs (AMD EPYC)."]}